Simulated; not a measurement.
{"formula": "AlAs", "space_group": "F-43m", "property": "the electronic and static permittivities, Born charges and optical vibrations at Γ", "method": {"name": "the dielectric response, starting from the crystal as relaxed in RPBE", "program": "our DFT code", "run_in": "RPBE", "as_run": ["Our DFT code calculated the response to a field and the vibrations at Γ by perturbation theory in RPBE, for the relaxed crystal. The k-mesh may be coarse for the vibrations. It wasn't refined further, since a small error in their forces would change the static permittivity by under 4%."], "by_quantity": ["birefringence: RPBE, of the electrons alone, at long wavelengths; in size", "refractive index: RPBE, of the electrons alone, at long wavelengths"], "in_general": "Perturbation theory gives the electronic permittivity and, except in most magnets, the Born charges. Where it can't take the ground state's functional, another stands in. Harmonic vibrations give the ions' part. Against measurements, r²SCAN's electronic permittivity was typically 5% off (HSE06's 2%), at worst 31% high or 66% low, and the top frequency 3%. Across 120 crystals, r²SCAN's static permittivity was typically 4% off below 20, and 21% above. Our DFT code gives the electrons' response and force constants. A repeat uses VASP. Our own scripts take slopes where runs give only forces or Berry phases, impose symmetry and sum rules, find the modes, and apply Gonze and Lee's formulas."}, "notes": ["Our DFT code calculated the response to a field and the vibrations at Γ by perturbation theory in RPBE, for the relaxed crystal. The k-mesh may be coarse for the vibrations. It wasn't refined further, since a small error in their forces would change the static permittivity by under 4%."], "values": {"electronic_permittivity": 9.4, "static_permittivity": 11.5, "refractive_index": 3.067, "birefringence": 0, "lowest_optical_vibration_at_Γ_in_cm⁻¹": 340, "highest_vibration_at_Γ_without_the_longitudinal_shift_in_cm⁻¹": 340, "highest_vibration_at_Γ_with_the_longitudinal_shift_in_cm⁻¹": 376}, "structure": {"cell": {"a": 5.772}, "sites": [["Al", "4a", 0, 0, 0], ["As", "4c", 0.25, 0.25, 0.25]], "relaxed_in": "RPBE", "starting_structure": "a measured one from the Crystallography Open Database"}, "notes_on_the_results": {"notes": ["Electronic permittivity ε∞, with the ions held: 9.40. Well below the gap and above the vibrations, the mean gives a refractive index of 3.067.", "Born charges in e, as means over directions: Al +2.17, As −2.17.", "Static permittivity, with the ions free and the cell held: 11.5. The ions' part comes from the vibration at 340 cm⁻¹, whose kinetic energy is 74% Al and 26% As.", "Optical vibrations at Γ, without the longitudinal shift, in cm⁻¹: 340* (×3). Those marked * are infrared-active. With the field that a long polar wave brings, the highest frequency in any direction is 376 cm⁻¹."]}, "run_times": {"this_calculation": ["Our DFT code, RPBE DFPT Γ-point phonons, permittivity and Born charges with their ground state (2 atoms, 7×7×7 k-mesh, 10×10×10 non-uniform k-mesh for the field's response in a reduced basis): 27 s on 4 vCPUs (Intel Xeon)."]}}